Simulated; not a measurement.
{"formula": "Cs2V4O9", "space_group": "P4_2/m", "property": "orbital make-up of the electronic states", "method": {"name": "r²SCAN+U (U = 1 eV on V), with Löwdin's projections of the states", "program": "our DFT code", "known_error": "In our tests on eleven compounds of Cr to Ni, VASP's U, which acts on other orbitals than our DFT code's, gave the d states 1 to 9 points more of the valence edge, in one made the lowest empty state another band's, and moved the d states' centre up by up to 0.4 eV and the anion's p down by up to 0.6 in the five where those were compared, while another choice of orbitals often changes a share by 10 to 60% of itself."}, "notes": ["Our DFT code projects the states on free atoms' orbitals, made orthogonal by Löwdin's method, and our own script averages over energy, so counts and shares are approximate.", "A shell's centre is the mean energy of the middle 80% of its filled states, over all its element's atoms, and its marks are the means around their 10% and 90% points. Its count includes its share of the bonds, so a formally empty shell has one too.", "What a shell has below the lowest energy that is counted, as in the 2s bands of N, O and F, is left out, so its count can be short.", "Energies are from the valence-band top, and states are counted down to −12 eV, or −17 for Cs 5p. A shell may have gaps between its marks, so its centre is a mean and needn't be a level. Weight in a distant band can pull a mark far out, and the centre too.", "The U lowers the filled states of the shell that it acts on and raises the empty ones, so these figures depend on its size.", "The shares of the highest filled and the lowest empty state are means over any states that are degenerate with them. Those within 0.3 eV can differ, since a flatter band nearby can outweigh that state.", "The rest of the states lies in shells that aren't named, such as most elements' outer s, or in no orbital, as between the atoms. Most metals' empty p shells aren't projected on, so their neighbours' counts and shares take in part of that weight.", "The empty d shell of Cs isn't projected on, so the other atoms' shares take in part of that weight.", "These states are calculated without spin–orbit coupling, which would split Cs 5p.", "The remaining notes are on the crystal's structure and ground state.", "r²SCAN+U can choose the wrong magnetic order, or give one to a crystal that really has none.", "A U can give moments to a compound with one d electron that really has none, as it does the metal SrVO₃, and VO₂, whose ions really pair."], "caution": "The crystal's structure or ground state is in some doubt; see the notes after the results.", "values": {"filled_shells": {"Cs 5p": {"electrons_per_atom": 6.0, "centre_eV": -7.99, "lower_mark_eV": -8.4, "upper_mark_eV": -7.2}, "V 3d": {"electrons_per_atom": 3.0, "centre_eV": -3.41, "lower_mark_eV": -5.8, "upper_mark_eV": -0.1}, "O 2p": {"electrons_per_atom": 4.9, "centre_eV": -3.88, "lower_mark_eV": -5.8, "upper_mark_eV": -2.5}}, "shares_within_0.3_eV_of_the_valence_band_top_percent": {"V 3d": 79, "O 2p": 19, "the rest": 2}, "shares_within_0.3_eV_of_the_conduction_band_bottom_percent": {"V 3d": 74, "O 2p": 20, "the rest": 5}, "shares_of_the_highest_filled_state_percent": {"V 3d": 78, "O 2p": 20, "the rest": 2}, "shares_of_the_lowest_empty_state_percent": {"V 3d": 74, "O 2p": 21, "the rest": 5}}, "structure": {"cell": {"a": 5.731, "c": 15.281}, "sites": [["Cs", "4j", 0.2516, 0.2707, 0], ["V", "8k", 0.1426, 0.2897, 0.2983], ["O", "2e", 0, 0, 0.25], ["O", "8k", 0.1849, 0.621, 0.2828], ["O", "8k", 0.2149, 0.2362, 0.3994]], "relaxed_in": "r²SCAN+U (U = 1 eV on V)", "starting_structure": "a calculated one from the Materials Project"}, "ground_state": {"method": "r²SCAN+U", "program": "our DFT code", "energy_above_hull_meV_per_atom": 0, "magnetic_order": "antiferromagnetic", "kind_of_order_is_decided_in_this_method": false}, "notes_on_the_results": {"notes": ["The highest energy at which Cs 5p holds most of the states is −7.42 eV, and the next band begins 0.65 eV above that.", "The remaining notes are on the crystal's structure and ground state.", "The magnetic order is undecided, since the lowest states are too close to rank with confidence.", "The electrons with a U may settle in several states, and this is the lowest that a search found in this cell."]}, "run_times": {"this_property": ["Our DFT code, r²SCAN+U single point with density of states (60 atoms, 3×3×3 k-mesh, 196-point k-mesh for the density of states, spin-polarised): 3.5 min on 16 vCPUs (AMD EPYC)."]}}